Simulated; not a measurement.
{"material": "amorphous Si₇₃Mg₂₇ oxynitride with 69% N", "nominal_atomic_percent": {"Mg": 11.81, "N": 38.82, "O": 17.44, "Si": 31.93}, "how_its_cells_were_made": "The learned potential PET-MAD-S 1.6 cooled 6 melts of about 101 atoms (starting temperature 3800 to 4300 K) at 84 to 95 K/ps, with its pressure corrected to DFT's, to 45% of their starting temperature, and then to 300 K in a few ps. VASP, in r²SCAN+rVV10 without spin, then relaxed each glass's atoms and volume at 0 K. Springs kept the hot anions from pairing. So fast a quench leaves more disorder than a real glass has, and the composition may really crystallise or unmix.", "cell": "Number 2 of 6. One cell's values scatter about the glass's.", "atoms_in_the_cell": {"Mg": 12, "N": 38, "O": 17, "Si": 31}, "structure": {"method": "A learned potential's quench, last relaxed in r²SCAN+rVV10 by our DFT code.", "cubic_cell_side_angstrom": 10.358, "positions_angstrom": {"Mg": [[9.02, 0.84, 7.61], [6.45, 7.61, 5.61], [0.78, 1.65, 4.89], [1.45, 9.73, 2.24], [5.87, 10.0, 7.69], [4.8, 3.57, 3.24], [0.48, 8.77, 9.49], [7.68, 9.45, 9.95], [3.93, 5.2, 7.49], [4.18, 8.01, 0.05], [2.89, 7.62, 4.25], [1.7, 5.94, 9.36]], "N": [[3.67, 1.88, 9.84], [7.12, 3.24, 8.96], [1.03, 8.06, 5.53], [3.41, 3.13, 4.82], [3.53, 9.57, 3.6], [6.05, 0.52, 9.65], [7.27, 2.07, 1.33], [9.75, 6.0, 4.53], [9.93, 0.17, 5.89], [7.73, 5.98, 8.66], [0.76, 1.96, 9.01], [9.24, 8.72, 3.85], [7.86, 0.79, 3.97], [9.97, 2.28, 1.38], [2.33, 5.65, 5.41], [4.95, 0.85, 5.65], [2.1, 3.03, 1.03], [0.19, 6.94, 0.15], [4.05, 9.36, 8.8], [1.29, 7.69, 2.85], [0.95, 3.55, 3.77], [8.04, 6.89, 1.77], [6.62, 7.83, 3.62], [7.34, 1.64, 6.77], [5.17, 3.51, 7.03], [8.66, 0.93, 9.6], [4.23, 1.8, 2.39], [8.58, 3.78, 3.27], [7.89, 4.41, 6.01], [1.47, 9.49, 7.85], [6.18, 5.05, 3.55], [2.12, 4.1, 8.63], [2.79, 6.36, 0.77], [2.5, 7.0, 7.8], [6.64, 8.23, 8.46], [0.17, 5.37, 2.03], [4.81, 6.02, 9.43], [8.53, 4.54, 0.51]], "O": [[9.15, 8.68, 8.61], [2.14, 0.35, 5.61], [3.75, 8.8, 6.16], [5.49, 6.42, 6.9], [6.2, 2.72, 4.61], [0.05, 5.93, 7.05], [4.53, 4.1, 1.2], [0.98, 3.22, 6.32], [1.28, 1.1, 3.05], [0.61, 10.24, 0.46], [8.32, 7.22, 6.43], [3.89, 9.86, 0.94], [5.92, 10.25, 2.49], [7.24, 9.66, 5.79], [8.07, 9.64, 1.66], [9.58, 3.98, 8.32], [5.24, 6.63, 1.58]], "Si": [[4.66, 2.62, 5.74], [7.31, 0.66, 2.34], [6.72, 1.02, 5.32], [1.06, 2.52, 2.28], [10.04, 4.69, 3.48], [10.16, 1.24, 10.33], [9.03, 5.74, 6.09], [7.28, 4.09, 4.38], [0.7, 3.4, 7.97], [2.95, 8.67, 7.74], [0.97, 9.64, 6.3], [4.34, 0.14, 2.45], [2.04, 4.02, 5.09], [6.82, 3.2, 7.25], [8.16, 7.55, 8.08], [2.17, 2.7, 9.66], [9.3, 6.02, 0.99], [6.48, 6.44, 2.67], [6.02, 6.59, 8.44], [7.18, 1.76, 9.92], [3.64, 10.16, 5.18], [7.98, 8.31, 2.73], [8.68, 9.93, 4.89], [4.32, 5.62, 0.62], [3.76, 2.61, 1.07], [8.26, 4.46, 9.22], [8.56, 3.2, 1.63], [1.27, 6.59, 1.53], [4.37, 0.32, 9.82], [1.47, 6.63, 6.49], [0.12, 7.57, 4.13]]}}, "density": {"method": "The volume that VASP's r²SCAN+rVV10 gave after the learned potential's quench.", "known_error": "It was 4% from the measured density (root mean square) in 45 oxide glasses and dense films.", "g_per_cm3": 2.94}, "thermal_conductivity": {"method": "Calculated by the harmonic theory of Allen and Feldman, in r²SCAN+rVV10 without spin, by our plane-wave PAW DFT code. That relaxed the cell's atoms again at its volume, to 0.003 eV/Å, and found its force constants by perturbation theory, at 500 eV and Γ. They were interpolated to 4×4×4 wavevectors, with the long-ranged forces of the Born charges. A mode's diffusivity sums its couplings to the others by the heat flux, and we gave that sum's delta function a Gaussian's standard deviation of 1.6 meV, which is four spacings of the lower half of the modes. The modes have Bose–Einstein statistics, and the structure is frozen at every temperature. Anharmonicity, the long free paths of sound waves, any electrons' heat and a film's interfaces are left out.", "known_error": "It usually reads low, and it failed its check on films. For about 55 bulk oxide glasses at room temperature, it gave a median 0.8 of the measured value, and 0.65 to 1.1 for eight in ten. About a quarter of those were measured as diffusivities, which we multiplied by our own heat capacities. For 19 oxide and nitride films the median was 0.8 too, but that range was 0.5 to 1.6, and it predicted the changes between one laboratory's films no better than assuming none. In–Zn and In–Ga–Zn oxides read 0.45 to 0.75, and no oxide of Hf or Zr could be checked. Other temperatures are nearly unchecked, and the cold values can be much lower still, as Si₃N₄'s was at 100 K.", "cautions": ["Some of these results are doubtful; see the notes after them."], "at_300_k_w_per_m_k": 1.27, "along_x_y_and_z_at_300_k_w_per_m_k": [1.24, 1.26, 1.3], "by_temperature_w_per_m_k": {"100 K": 0.494, "150 K": 0.777, "200 K": 0.991, "250 K": 1.15, "300 K": 1.27, "400 K": 1.43, "500 K": 1.52, "600 K": 1.58}, "notes_on_the_results": {"cautions": ["In this cell, halving or doubling the Gaussian changes the value at 100 K by 12%."]}}, "dielectric_response": {"method": "Perturbation theory in r²SCAN+rVV10 by our DFT code, on a shifted 2×2×2 mesh, with the ions' part from the harmonic modes at Γ. One soft mode can dominate that part in a cell.", "known_error": "These weren't themselves checked against measurements. In 356 oxide cells both constants were a median 2% above those of a method in VASP, whose static constant erred by about 25% against measured oxides. That one was 1.6 to 1.8 times too high for five of nine films with much La or Zr, and only 0.4 to 0.6 of the four highest measured constants, those of Nb₂O₅, SrTa₂O₆, LaLuO₃ and a bismuth borate.", "electronic_dielectric_constant": 3.57, "static_dielectric_constant": 11.1, "mean_born_charges_e": {"Mg": 2.12, "N": -2.33, "O": -2.04, "Si": 3.15}}, "run_times": ["r²SCAN+rVV10 relaxation, perturbation theory with a field and Allen–Feldman sums in our DFT code (98 atoms): 316 s on 16 vCPUs (AMD EPYC)."]}